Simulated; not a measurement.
{"formula": "Na3USb3Se8", "space_group": "R-3m", "property": "Mössbauer parameters", "of": {"nucleus": "121Sb"}, "method": {"name": "r²SCAN+rVV10", "program": "dft", "known_error": "In our tests its isomer shifts missed 16 measured ones by 0.5 mm/s on average, and its quadrupole couplings missed 83 measured ones of various elements, three of them Sb's, by 10% in the median."}, "notes": ["The parameters are for atoms at rest. Velocities are for the γ ray of 37.13 keV. The coupling is eQVzz, for the ground level's tabulated quadrupole moment Q of −543 mb (Stone, IAEA, INDC(NDS)-0833, 2021).", "The hyperfine field rests on the calculated magnetic order, leaves out its orbital and dipolar parts, and isn't given as a value. At Sb in Pd₂MnSb it was 15% too large (Phys. Rev. C 13, OSTI 7362589).", "The isomer shift is against InSb, from the density at the nucleus by a straight line that is fitted to the measured shifts of 16 sites. In our tests that line put InSb itself at +0.47 mm/s, and not at zero. How well it ranks similar crystals hasn't been tested.", "Spin–orbit coupling is left out, which can move the gradients at and beside U and Sb. In our tests it moved some heavy elements' by next to nothing, and Bi's in Bi₂Se₃ by over half.", "The gradients are those of the magnetic state, whose order, uneven filling of the orbitals or slight distortion can give a site a gradient or an asymmetry that the structure's symmetry forbids.", "Where the asymmetry is near 1, the signs and Vzz's axis say little.", "A range runs over a site's atoms, which the magnetic state makes differ.", "The remaining notes are on the crystal's structure and ground state.", "A partly filled 5f shell has several states in r²SCAN, and a calculation can end in one that is up to 0.1 eV per atom above the lowest, with another gap and another ranking of the magnetic orders.", "The ground state's moments on uranium are the spins alone, without the orbital moments that spin–orbit coupling brings. The real moments on uranium, and their order, may be quite different, or they may vanish.", "r²SCAN puts the filled 5f levels of uranium too high and the empty ones too low, so the real gap may be much wider than r²SCAN's.", "The ground state's band edges weren't searched for again with spin–orbit coupling, so its gap with that may be too wide. The ground state's two gaps alone don't show whether spin–orbit coupling has inverted the bands.", "With spin–orbit coupling a gap in r²SCAN+rVV10 is usually too narrow, unless the bands are inverted, so it needn't be nearer the real one than the gap without.", "r²SCAN+rVV10 can choose the wrong magnetic order, or give one to a crystal that really has none."], "caution": "The crystal's structure or ground state is in some doubt; see the notes after the results.", "structure": {"cell": {"a": 8.25, "c": 20.706}, "sites": [["Na", "9d", 0.5, 0, 0.5], ["U", "3a", 0, 0, 0], ["Sb", "9e", 0.5, 0, 0], ["Se", "6c", 0, 0, 0.2541], ["Se", "18h", 0.1653, 0.8347, 0.0768]], "relaxed_in": "r²SCAN+rVV10", "starting_structure": "a calculated one from the Alexandria database"}, "values": {"sites": {"Sb": {"isomer_shift_mm_per_s": {"from": -8.32, "to": -8.28}, "quadrupole_coupling_mm_per_s": {"from": 0.94, "to": 1.33}, "Vzz_1e21_V_per_m2": {"from": -3.03, "to": -2.15}, "asymmetry": {"from": 0.71, "to": 0.82}, "Vzz_axis": "at 47° to its shortest bond (to Se)", "contact_hyperfine_field_T": null}}}, "ground_state": {"method": "r²SCAN+rVV10", "program": "dft", "energy_above_hull_meV_per_atom": null, "magnetic_order": "antiferromagnetic", "kind_of_order_is_decided_in_this_method": false}, "notes_on_the_results": {"notes": ["At Sb the calculation gives a contact hyperfine field of size 0.0 to 6.0 T.", "By Löwdin's projections, Sb's valence shell holds 1.95 s and 2.33 p electrons, of which the p orbital along the axis of Vzz holds 0.79 electrons, and the two across it 0.77 each on average. These counts move charge from anions to cations, so they compare only between sites with like neighbours, and to about 0.03 electron. In our tests an imbalance of under 0.2 electron followed the gradient poorly. In a few test crystals an s electron was worth about −19 mm/s of shift, and a p electron +1.", "The remaining notes are on the crystal's structure and ground state.", "The magnetic order is undecided, since the states that were compared may fill their orbitals differently.", "Two rougher runs on one structure, from the same starting spins, ended 20 meV per atom apart, probably in different states of the electrons, so the differences between the crystal's magnetic orders are in doubt.", "In its magnetic order, a distortion strains the crystal by up to 0.3%, which is averaged out in the structure that is given."]}, "run_times": {"this_property": ["r²SCAN+rVV10 single point with electric field gradients (30 atoms, 60 k-points, spin-polarised): 33 min on 16 vCPUs (Intel Xeon).", "r²SCAN+rVV10 single point (30 atoms, 60 k-points, spin-polarised): 54 min on 16 vCPUs (Intel Xeon).", "Together these used 23 vCPU-hours."]}}